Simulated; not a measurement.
{"series": "Ions by the loss of Cl from MoCl4L2 (L neutral), in the gas", "what_changes": "the ligand L", "about": "These values are gathered from the members' own records, and the series may have further members that aren't given here. A pair of members is compared in the methods that have both. The methods disagree on it if two put it in opposite orders, each by more than any stated margin, and it's otherwise too close to tell if one is within that margin. Signs are counted likewise. A percentage is null where the mean size is within the margin. Agreement between methods doesn't show that they're right.", "quantities": [{"quantity": "the threshold at 0 K of dissociative attachment, with the electron on what is lost, in eV", "methods_and_checks": ["A threshold is the least energy that an electron has to bring for the parts at rest, with no barrier or resonance calculated, and a negative one means that the step gives out energy. Single points in PySCF, in a triple-zeta basis with diffuse functions (quadruple zeta for CCSD(T)), on ωB97X-D3(BJ) structures, with a shared spin–orbit shift and, unless the value is vertical, zero-point energy. A member may never have been made. Each ion has the lowest form that any start reached. Other isomers weren't searched for, and may lie lower. Thresholds of attachment aren't checked against measurements."], "members": [{"member": "e⁻ + MoCl4(PMe3)2 → MoCl3(PMe3)2 + Cl⁻ (L = PMe3, trimethylphosphine)", "ωB97M-V": -0.44, "PBE0-D3(BJ)": -0.32, "r²SCAN-D4": -0.22, "B2GP-PLYP-D3(BJ)": -0.19}, {"member": "e⁻ + MoCl4(NCMe)2 → MoCl3(NCMe)2 + Cl⁻ (L = NCMe, acetonitrile)", "ωB97M-V": -0.81, "PBE0-D3(BJ)": -0.63, "r²SCAN-D4": -0.49, "B2GP-PLYP-D3(BJ)": -0.55}, {"member": "e⁻ + MoCl4(thf)2 → MoCl3(thf)2 + Cl⁻ (L = thf, tetrahydrofuran)", "ωB97M-V": -0.75, "PBE0-D3(BJ)": -0.54, "r²SCAN-D4": -0.39, "B2GP-PLYP-D3(BJ)": -0.48}], "agreement": {"margin": 0.05, "all methods": {"on_each_member's_sign": {"agree": 3, "disagree": 0}, "on_each_pair's_order": {"agree": 3, "disagree": 0}}, "PBE0-D3(BJ) against ωB97M-V": {"on_each_member's_sign": {"agree": 3, "disagree": 0}, "on_each_pair's_order": {"agree": 3, "disagree": 0}, "mean_difference": 0.17, "mean_absolute_difference_as_percent_of_the_mean_size": 25.5, "mean_absolute_difference_in_changes_between_members_as_percent_of_their_mean_size": 24.3}, "r²SCAN-D4 against ωB97M-V": {"on_each_member's_sign": {"agree": 3, "disagree": 0}, "on_each_pair's_order": {"agree": 3, "disagree": 0}, "mean_difference": 0.3, "mean_absolute_difference_as_percent_of_the_mean_size": 45.0, "mean_absolute_difference_in_changes_between_members_as_percent_of_their_mean_size": 37.8}, "B2GP-PLYP-D3(BJ) against ωB97M-V": {"on_each_member's_sign": {"agree": 3, "disagree": 0}, "on_each_pair's_order": {"agree": 3, "disagree": 0}, "mean_difference": 0.26, "mean_absolute_difference_as_percent_of_the_mean_size": 39.0, "mean_absolute_difference_in_changes_between_members_as_percent_of_their_mean_size": 5.4}}}, {"quantity": "the threshold at 0 K of dissociative ionisation, in eV", "methods_and_checks": ["A threshold is the least energy that an electron has to bring for the parts at rest, with no barrier or resonance calculated, and a negative one means that the step gives out energy. Single points in PySCF, in a triple-zeta basis with diffuse functions (quadruple zeta for CCSD(T)), on ωB97X-D3(BJ) structures, with a shared spin–orbit shift and, unless the value is vertical, zero-point energy. A member may never have been made. Each ion has the lowest form that any start reached. Other isomers weren't searched for, and may lie lower. The check that follows covers only the members that are marked as within it. On 16 measured thresholds of dissociative ionisation (of halomethanes, three hydrides and three carbonyls), ωB97M-V is off by a mean of 0.25 eV (2.1%), which passes the limit of 3% that was set beforehand, as do its trends."], "members": [{"member": "e⁻ + MoCl4(PMe3)2 → MoCl3(PMe3)2⁺ + Cl + 2 e⁻ (L = PMe3, trimethylphosphine)", "ωB97M-V": 9.24, "PBE0-D3(BJ)": 9.12, "r²SCAN-D4": 9.18, "B2GP-PLYP-D3(BJ)": 9.16}, {"member": "e⁻ + MoCl4(NCMe)2 → MoCl3(NCMe)2⁺ + Cl + 2 e⁻ (L = NCMe, acetonitrile)", "ωB97M-V": 8.89, "PBE0-D3(BJ)": 8.86, "r²SCAN-D4": 8.94, "B2GP-PLYP-D3(BJ)": 8.88}, {"member": "e⁻ + MoCl4(thf)2 → MoCl3(thf)2⁺ + Cl + 2 e⁻ (L = thf, tetrahydrofuran)", "ωB97M-V": 9.22, "PBE0-D3(BJ)": 9.16, "r²SCAN-D4": 9.2, "B2GP-PLYP-D3(BJ)": 9.16}], "agreement": {"margin": 0.05, "all methods": {"on_each_member's_sign": {"agree": 3, "disagree": 0}, "on_each_pair's_order": {"agree": 2, "disagree": 0, "too_close_to_tell": 1}}, "PBE0-D3(BJ) against ωB97M-V": {"on_each_member's_sign": {"agree": 3, "disagree": 0}, "on_each_pair's_order": {"agree": 2, "disagree": 0, "too_close_to_tell": 1}, "mean_difference": -0.07, "mean_absolute_difference_as_percent_of_the_mean_size": 0.8, "mean_absolute_difference_in_changes_between_members_as_percent_of_their_mean_size": 25.7}, "r²SCAN-D4 against ωB97M-V": {"on_each_member's_sign": {"agree": 3, "disagree": 0}, "on_each_pair's_order": {"agree": 2, "disagree": 0, "too_close_to_tell": 1}, "mean_difference": -0.01, "mean_absolute_difference_as_percent_of_the_mean_size": 0.5, "mean_absolute_difference_in_changes_between_members_as_percent_of_their_mean_size": 31.4}, "B2GP-PLYP-D3(BJ) against ωB97M-V": {"on_each_member's_sign": {"agree": 3, "disagree": 0}, "on_each_pair's_order": {"agree": 2, "disagree": 0, "too_close_to_tell": 1}, "mean_difference": -0.05, "mean_absolute_difference_as_percent_of_the_mean_size": 0.5, "mean_absolute_difference_in_changes_between_members_as_percent_of_their_mean_size": 20.0}}}, {"quantity": "the threshold at 0 K of dissociative attachment, with the electron on what remains, in eV", "methods_and_checks": ["A threshold is the least energy that an electron has to bring for the parts at rest, with no barrier or resonance calculated, and a negative one means that the step gives out energy. Single points in PySCF, in a triple-zeta basis with diffuse functions (quadruple zeta for CCSD(T)), on ωB97X-D3(BJ) structures, with a shared spin–orbit shift and, unless the value is vertical, zero-point energy. A member may never have been made. Each ion has the lowest form that any start reached. Other isomers weren't searched for, and may lie lower. Thresholds of attachment aren't checked against measurements."], "members": [{"member": "e⁻ + MoCl4(PMe3)2 → MoCl3(PMe3)2⁻ + Cl (L = PMe3, trimethylphosphine)", "ωB97M-V": 1.39, "PBE0-D3(BJ)": 1.57, "r²SCAN-D4": 1.68, "B2GP-PLYP-D3(BJ)": 1.53}, {"member": "e⁻ + MoCl4(NCMe)2 → MoCl3(NCMe)2⁻ (as loosely held pieces) + Cl (L = NCMe, acetonitrile)", "note": "MoCl3(NCMe)2⁻ has 2 stretched or broken Mo–N bonds (3.31, 6.57 Å), 1 stretched or broken C–C bond (2.85 Å) and 2 new Mo–C contacts at a bonding distance (2.08, 2.15 Å). Without the long bonds, its pieces are C2H3Cl3MoN (Hirshfeld charge -0.91) and C2H3N (Hirshfeld charge -0.09). So this value isn't comparable with an intact ion's. That form came from a start with a ligand already split, which anions with most other ligands didn't have. The quintet of MoCl3(NCMe)2⁻ lies too close to its triplet to be sure of its spin.", "ωB97M-V": 0.75, "PBE0-D3(BJ)": 0.99, "r²SCAN-D4": 1.06, "B2GP-PLYP-D3(BJ)": 0.92}, {"member": "e⁻ + MoCl4(thf)2 → MoCl3(thf)2⁻ + Cl (L = thf, tetrahydrofuran)", "ωB97M-V": 1.32, "PBE0-D3(BJ)": 1.54, "r²SCAN-D4": 1.84, "B2GP-PLYP-D3(BJ)": 1.69}], "agreement": {"margin": 0.05, "all methods": {"on_each_member's_sign": {"agree": 3, "disagree": 0}, "on_each_pair's_order": {"agree": 2, "disagree": 1}}, "PBE0-D3(BJ) against ωB97M-V": {"on_each_member's_sign": {"agree": 3, "disagree": 0}, "on_each_pair's_order": {"agree": 2, "disagree": 0, "too_close_to_tell": 1}, "mean_difference": 0.213, "mean_absolute_difference_as_percent_of_the_mean_size": 18.5, "mean_absolute_difference_in_changes_between_members_as_percent_of_their_mean_size": 9.4}, "r²SCAN-D4 against ωB97M-V": {"on_each_member's_sign": {"agree": 3, "disagree": 0}, "on_each_pair's_order": {"agree": 2, "disagree": 1}, "mean_difference": 0.373, "mean_absolute_difference_as_percent_of_the_mean_size": 32.4, "mean_absolute_difference_in_changes_between_members_as_percent_of_their_mean_size": 35.9}, "B2GP-PLYP-D3(BJ) against ωB97M-V": {"on_each_member's_sign": {"agree": 3, "disagree": 0}, "on_each_pair's_order": {"agree": 2, "disagree": 1}, "mean_difference": 0.227, "mean_absolute_difference_as_percent_of_the_mean_size": 19.7, "mean_absolute_difference_in_changes_between_members_as_percent_of_their_mean_size": 35.9}}}]}